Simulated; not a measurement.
{"what": "Modifying a surface, as before an etch: added HF, on a rearranged form of fluorinated wurtzite ZnO(10-10), with F", "coverage": "4 HF molecules in the cell, which is 3.0 per nm², or 1/2 for each (1×1) cell of the unreconstructed face", "series": "The coverage changes, through 1, 2, 4, 6 and 8 in the cell.", "method": "Plane-wave PAW DFT in our DFT code, with a smooth cutoff centred on 570 eV, a Γ-centred 2×2 mesh, a dipole correction, and Gaussian smearing of 0.02 eV, extrapolated to zero. Slabs and gases were relaxed in r²SCAN+rVV10. RPBE, rev-vdW-DF2 and HSE06 are single points on the r²SCAN+rVV10 structures and lattice, and of those only rev-vdW-DF2 has dispersion. The cell keeps the untreated lattice, so a modified layer can be strained. Energies have no zero-point, thermal or spin–orbit terms, and none is a barrier. Each slab's energy had a search for lower electronic states, spin-polarised ones included (a lighter one in HSE06). Each gas is the lowest of a few shapes, in each functional's own lowest spin, which needn't be the measured ground state.", "starting_surface": "Zn₆₄F₃₂O₄₈, over 134.1 Å². The slab was cut from the bulk crystal, with 4 bilayers, of which the lowest 2 are held. Some of the top layer's O were each exchanged for two F, at places that were sought with the learned potential PET-MAD and ranked in r²SCAN+rVV10. That layer is an oxyfluoride, with about a quarter of the F below the surface. Its back has the same ending, which is held too. All that, and any count in its name, describes the surface as it was first made. A further search with nothing added, on learned potentials and then in DFT, found a rearranged form, which is the start here. Its energy against the first, in eV a cell, is -1.62 in r²SCAN+rVV10, -2.11 in RPBE and -1.62 in rev-vdW-DF2. Back bonds broken: 16 Zn–F and 8 Zn–O. New ones: 8 Zn–F and 12 Zn–O. Atoms other than H, N, O, S and halogens that lie over 1.2 Å from the first places that they best match: 4 Zn (up to 3.6 Å; 2 lifted, by up to 1.5). Its top, from which heights count, lies 0.9 Å above the first form's. A real surface needn't have this form.", "search": "Basin hopping with short anneals, on the learned potentials PET-MAD-XS and PET-MAD-S (1.6), which have no spin, tried 8,399 structures, with the added atoms on the surface, in its bonds and beneath it. From the lowest, 200 more were tried on another learned potential. The lowest from a search that began on the surface as it was first made was a start and a candidate too. The lowest structures at a neighbouring coverage (after a further search) were also tried here, first on a learned potential. The surface's own atoms could move, but none was added or lost. A structure didn't count if a molecule had come off (but for a hydride that hydrogen bonds hold), if two like added atoms had bonded, if one lay among the held atoms, or if it stood over 6 Å above the starting top. DFT calculated 21 of them and relaxed 15, with PET-MAD-S choosing the optimiser's steps. The lowest in this cell needn't be the real surface's form, nor one that it can reach.", "known_errors": "This surface's values haven't been checked against measurements. On elemental metals, r²SCAN+rVV10 overbound 14 measured adatoms by a mean 12% of their bonds (0.41 eV), and RPBE erred by 5%. Against nine measured enthalpies of reactions among main-group gases, the bare electronic energies were off by a mean 2% (0.16 eV) in r²SCAN+rVV10, 8% in RPBE, 5% in rev-vdW-DF2 and 2% in HSE06. Against four of tungsten's fluorides, which also lack spin–orbit coupling, r²SCAN+rVV10 overbound by a mean 7% (0.9 eV). Removal energies haven't been checked against measurements, and aren't etch rates. They can jump by several eV between coverages, with how well the hole heals. Of about 1,600 whose remaining atoms another calculation also reached, a fifth were over 10% lower with the rest in its lowest known form. RPBE's removal energies can be far below the others'. In one test each on Si, TiN and HfO₂, relaxing the slabs in RPBE at its own volume raised them by 1, 5 and 19% (up to 0.65 eV), which closed under a fifth of that difference. A second search, twice as hard and from another seed, ended over 0.05 eV a cell above or below the first in 3 of 78 plain overlayers, and in 33 of 76 rebuilt layers. Those 33 differed by a median 3% of the mean reaction energy (0.04 eV), and four by over 10%. On the same structures and one k-point, VASP differed from our DFT code by a mean 0.7% in both 173 reaction energies (0.01 eV) and 100 removal energies (0.03 eV). Lower structures can still have been missed. A rebuilt layer's shift of levels depends on the structure that its search ended in, which all the methods share. In 76 such layers a second search moved it by a mean 22% (0.24 eV) in r²SCAN+rVV10, and by up to 2 eV, with a change of sign. It moved 78 plain overlayers' shifts by a mean 4%, and seven of those by 0.05 to 0.5 eV.", "lowest_structure_in_r²SCAN+rVV10": "Back bonds broken in the cell: 23 (9 of them to the starting surface's bridging OH, NHₓ or F). Added atoms that lie beneath a neighbour, other than H on N, O or a halogen: 3. Atoms other than H, N, O, S and halogens that lie over 1.2 Å from the starting places that they best match: 4 Zn (up to 3.6 Å). Still whole: 0 of the 4 HF. New bonds among the surface's own atoms: 10 Zn–O and 16 Zn–F. These changes count from the rearranged start. Of the back bonds of the surface as it was first made it breaks fewer (18), so some may only undo that rearrangement.", "reaction_energies_eV (negative is downhill)": [{"reaction": "HF(g) → HF(surface, split or whole)", "mean_from_the_starting_surface": {"r²SCAN+rVV10": -1.04, "RPBE": 0.06, "rev-vdW-DF2": -0.64, "HSE06": -0.42}, "methods_on_its_sign": "they disagree, though the two with dispersion agree", "mean_from_2_to_4_in_the_cell": {"r²SCAN+rVV10": -1.16, "RPBE": 0.36, "rev-vdW-DF2": -0.62, "HSE06": -0.29}}], "taking_off_an_atom": {"about": "The energy to take one atom of the surface into the gas, alone or with ligands from within 5 Å. PET-MAD-S ranked up to 12 unlike atoms that have enough within that reach, mostly with only their own and the nearest others, and DFT relaxed what the easiest of those left behind. That had no further search, so each value is an upper bound on its reaction's energy in this cell. A lone atom was taken from a modified site. Bonds and moves are net changes, since a like atom can drop into the hole. Only these products were tried.", "from_this_surface": [{"leaves_as": "ZnF₂(g)", "its_unpaired_electrons_in_r²SCAN+rVV10": 0, "energy_eV": {"r²SCAN+rVV10": 3.54, "RPBE": 1.9, "rev-vdW-DF2": 2.87, "HSE06": 2.78}, "methods_on_the_sign": "they agree", "bonds_cut": {"Zn–F": 4, "Zn–O": 1}, "net_bonds_gained_by_the_rest": {"Zn–F": 1}, "its_ligands": "It had 2 of its 2 ligands already.", "atoms_tried": 7, "largest_move_of_the_rest_Å": 0.59}, {"leaves_as": "H₂O(g)", "its_unpaired_electrons_in_r²SCAN+rVV10": 0, "energy_eV": {"r²SCAN+rVV10": 2.36, "RPBE": 1.32, "rev-vdW-DF2": 2.0, "HSE06": 1.88}, "methods_on_the_sign": "they agree", "bonds_cut": {"Zn–O": 3, "O–H": 1}, "net_bonds_gained_by_the_rest": {"Zn–F": 1, "Zn–O": -1}, "its_ligands": "It had 1 of its 2 ligands, and took 1 from other atoms.", "atoms_tried": 2, "largest_move_of_the_rest_Å": 1.55}]}, "the_modified_layer": {"about": "All in r²SCAN+rVV10, as means over each group. For the surface's own atoms, two numbers are the values before and after the modification. Bonds are judged by distance. A back bond joins two of the starting surface's atoms, other than H and terminal groups, and counts as broken once it's 25% longer or another atom has gone into it. ICOHP (more negative for a stronger covalent bond, and not a bond energy) and the bond order ICOBI come from our DFT code's own, still provisional projection, and compare only between bonds of the same elements. Bader's charges are left out where their basins are in doubt. Löwdin's depend on the projection, and show only trends. The starting surface already has atoms like the added ones, so which count as added, here and in the structure, goes only by matching their places, and differs from the net change. That also counts any contact that has only slipped across our limit for a bond, with hardly a move.", "added_atoms": [{"atoms": "3 F, bonded to 3 Zn, with at least one of those over 0.6 Å above it", "height_over_those_Å": -0.02, "Bader_charge_e": -0.79, "Löwdin_charge_e": -0.73, "F–Zn": {"length_Å": 2.093, "range_Å": [1.99, 2.33], "ICOHP_eV": -1.06, "ICOBI": 0.11}}, {"atoms": "1 F, bonded to 2 Zn", "height_over_those_Å": 1.08, "Bader_charge_e": -0.76, "Löwdin_charge_e": -0.72, "F–Zn": {"length_Å": 1.955, "range_Å": [1.92, 1.99], "ICOHP_eV": -1.57, "ICOBI": 0.18}}, {"atoms": "4 H, bonded to 1 O", "height_over_those_Å": 0.83, "Bader_charge_e": 0.61, "Löwdin_charge_e": 0.42, "H–O": {"length_Å": 0.971, "ICOHP_eV": -9.42, "ICOBI": 0.77}}], "net_change_in_the_count_of_F_atoms, by_their_bonds_to_atoms_other_than_H": {"F with 2": -6, "F with 3": 10}, "lowest_and_highest_added_atom_over_the_starting_top_Å": [-3.73, -1.56], "mean_distance_to_the_nearest_like_added_atom_Å": {"F": 2.67, "H": 5.2}, "the_surface's_atoms": [{"atoms": "4 O, bonded to 1 H of the added atoms", "rise_Å": 0.64, "Bader_charge_e": [-1.28, -1.25], "change_of_Löwdin_charge_e": 0.27, "back_bonds_an_atom": {"before": 4.0, "kept": 2.0, "broken": 2.0, "new": {"Zn": 1.0}}, "kept_back_bonds": {"to": "Zn", "length_Å": [1.965, 2.031], "ICOHP_eV": [-2.03, -1.66], "ICOBI": [0.256, 0.206]}}, {"atoms": "4 Zn, bonded to 1 F of the added atoms", "rise_Å": -0.15, "Bader_charge_e": [1.34, 1.4], "change_of_Löwdin_charge_e": 0.02, "back_bonds_an_atom": {"before": 4.0, "kept": 3.0, "broken": 1.0, "new": {"F": 0.8}}, "kept_back_bonds": {"to": "F, O", "length_Å": [1.956, 1.988], "ICOHP_eV": [-1.97, -1.83], "ICOBI": [0.242, 0.228]}}, {"atoms": "2 Zn, bonded to 2 F of the added atoms", "rise_Å": 0.37, "Bader_charge_e": [1.34, 1.45], "change_of_Löwdin_charge_e": 0.04, "back_bonds_an_atom": {"before": 4.0, "kept": 2.0, "broken": 2.0, "new": {"F": 1.0}}, "kept_back_bonds": {"to": "F, O", "length_Å": [1.949, 2.002], "ICOHP_eV": [-1.99, -1.74], "ICOBI": [0.244, 0.214]}}, {"atoms": "1 Zn, bonded to 3 F of the added atoms", "rise_Å": 0.09, "Bader_charge_e": [1.34, 1.43], "change_of_Löwdin_charge_e": 0.02, "back_bonds_an_atom": {"before": 4.0, "kept": 2.0, "broken": 2.0}, "kept_back_bonds": {"to": "O", "length_Å": [1.963, 2.002], "ICOHP_eV": [-2.02, -1.88], "ICOBI": [0.253, 0.24]}}], "broken_back_bonds_in_the_cell": 23}, "levels_eV": {"about": "The edges are the highest filled and lowest empty levels on the mesh, from the vacuum over the top face. The whole slab's are often states of its untreated back, so the upper half's take only levels with a third or more of their weight above about the starting slab's middle, and can jump by 1 eV or more as a level crosses that share. They are a thin slab's, which may be surface states, and aren't the bulk's ionisation energy or electron affinity.", "edges": {"r²SCAN+rVV10": {"before": {"whole_slab": [-7.62, -5.79], "upper_half": [-7.69, -5.79]}, "after": {"whole_slab": [-7.02, -5.23], "upper_half": [-7.17, -5.23]}}, "HSE06": {"before": {"whole_slab": [-8.55, -5.43], "upper_half": [-8.67, -5.43]}, "after": {"whole_slab": [-7.88, -4.8], "upper_half": [-8.08, -4.8]}}}, "rise_of_the_vacuum_level_over_the_held_atoms'_potential": {"r²SCAN+rVV10": -0.58, "RPBE": -0.53, "rev-vdW-DF2": -0.53, "HSE06": -0.65}}, "other_structures": {"others_that_r²SCAN+rVV10_relaxed_to_within_0.01_to_0.2_eV_a_cell": 6, "some_with_other_sites_or_bonds (which needn't be the next lowest)": [{"r²SCAN+rVV10_energy_above_this_one_eV_a_cell": 0.02, "added_atoms": "4 H bonded to 1 O; 2 F bonded to 2 Zn; 1 F bonded to 2 Zn, with at least one of those over 0.6 Å above it; 1 F bonded to 3 Zn, with at least one of those over 0.6 Å above it. Broken bonds of the surface's own: 7. New ones: 6."}, {"r²SCAN+rVV10_energy_above_this_one_eV_a_cell": 1.28, "added_atoms": "4 F bonded to 1 H and 1 Zn; 4 H bonded to 1 F. Broken bonds of the surface's own: 0. New ones: 2."}]}, "structure": {"about": "Relaxed in r²SCAN+rVV10, in Cartesian Å, and without its 72 deepest atoms.", "cell": [[12.903, 0.0, 0.0], [0.0, 10.392, 0.0], [0.0, 0.0, 32.0]], "added": ["H 4.74 9.93 14.20", "H 4.74 4.74 14.20", "F 0.46 3.93 14.16", "H 11.24 10.29 13.94", "H 11.24 5.10 13.94", "F 1.41 5.87 12.52", "F 2.12 3.26 12.27", "F 12.40 2.42 12.03"], "others": ["F 9.30 7.93 14.79", "F 9.30 2.73 14.79", "F 2.92 7.08 14.59", "F 2.92 1.89 14.59", "F 12.23 6.68 14.42", "F 12.23 1.49 14.42", "F 6.24 1.95 14.25", "F 6.24 7.14 14.24", "F 0.47 9.13 14.15", "Zn 1.14 2.16 13.84", "Zn 1.14 7.36 13.84", "Zn 10.87 7.79 13.59", "Zn 10.87 2.60 13.59", "Zn 4.45 2.38 13.51", "Zn 4.45 7.58 13.51", "Zn 7.95 2.57 13.44", "Zn 7.94 7.77 13.44", "O 4.73 9.51 13.33", "O 4.72 4.32 13.32", "O 11.01 9.77 13.15", "O 11.02 4.58 13.15", "F 7.77 9.76 12.88", "F 7.77 4.56 12.88", "F 1.41 0.68 12.52", "Zn 12.87 9.71 12.31", "Zn 12.88 4.51 12.31", "F 2.14 8.45 12.28", "O 9.53 2.01 12.25", "O 9.53 7.20 12.25", "Zn 9.51 0.10 12.10", "Zn 9.51 5.29 12.10", "Zn 3.14 10.20 12.09", "Zn 3.14 5.00 12.09", "Zn 5.95 5.37 12.07", "Zn 5.95 0.17 12.07", "F 12.40 7.62 12.03", "O 4.25 1.40 11.89", "O 4.25 6.59 11.89", "F 6.90 1.91 11.82", "F 6.91 7.11 11.82", "Zn 3.31 7.65 10.43", "Zn 3.31 2.45 10.43", "Zn 9.68 2.58 10.37", "Zn 9.68 7.78 10.37", "O 12.88 9.73 10.35", "O 12.88 4.54 10.35", "O 6.40 4.59 10.33", "O 6.40 9.79 10.33", "O 9.64 9.76 10.30", "O 9.64 4.57 10.30", "O 3.25 9.63 10.19", "O 3.25 4.43 10.19", "Zn 0.04 7.75 10.12", "Zn 0.03 2.56 10.12", "Zn 6.47 2.68 10.05", "Zn 6.47 7.88 10.05", "Zn 1.60 10.32 9.41", "Zn 1.60 5.13 9.41", "Zn 11.29 10.36 9.38", "Zn 11.29 5.17 9.38", "Zn 8.01 5.21 9.38", "Zn 8.01 0.02 9.38", "O 1.68 7.11 9.37", "O 1.68 1.91 9.37", "O 11.26 7.15 9.33", "O 11.26 1.95 9.33", "Zn 4.81 5.19 9.32", "Zn 4.81 10.39 9.32", "O 8.12 1.98 9.31", "O 8.12 7.17 9.30", "O 4.88 1.95 9.26", "O 4.88 7.14 9.26"]}, "run_times": ["r²SCAN+rVV10 relaxation of the starting surface in our DFT code, with other functionals' single points, 2 runs (144 atoms): 1,115 to 1,361 s each on 16 vCPUs (AMD EPYC, Intel Xeon).", "r²SCAN+rVV10 relaxations of a gas in our DFT code, with other functionals' single points, 3 runs (2 to 3 atoms): 800 to 1,851 s each on 8 vCPUs (AMD EPYC, Intel Xeon).", "relaxations with the treatment undone, on the learned potential PET-MAD-S (1.6): 34 s on 16 vCPUs (Intel Xeon Platinum 8488C).", "HSE06 single points in our DFT code, from r²SCAN+rVV10's states, 2 runs (144 to 152 atoms): 53 to 130 s each on one H100.", "basin hopping on the learned potentials PET-MAD-XS and PET-MAD-S (1.6), 3 runs (152 atoms): 3,481 to 5,099 s each on 16 vCPUs (AMD EPYC, Intel Xeon).", "random changes to structures, with no calculation: 8 s on 4 vCPUs (Intel Xeon).", "relaxations with a learned potential, and not DFT, 2 runs (152 atoms): 3 to 66 s each on one shared H100.", "r²SCAN+rVV10 relaxations of a coverage's candidates in our DFT code, with other functionals' single points (152 atoms): 7,259 s on 16 vCPUs (AMD EPYC 9755).", "r²SCAN+rVV10 relaxations of the surfaces that products leave behind, in our DFT code, with other functionals' single points (149 atoms): 3,479 s on 16 vCPUs (AMD EPYC 9755)."]}